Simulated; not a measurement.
{"material": "amorphous Ga₀.₅Zr₀.₅O₁.₅N₀.₁₇ on GaN", "family": "amorphous insulators on GaN and silicon carbide", "design": {"channel": "GaN", "host": "Zr", "guest": "Ga", "share": 0.5, "nitrogen": 0.1}, "what": "one periodic stack of amorphous Ga₀.₅Zr₀.₅O₁.₅N₀.₁₇ and GaN(0001), with two interfaces", "formula": "Ga142Zr22H18N128O74", "method": "Quenched from the melt with the learned potential PET-MAD, and partly relaxed in r²SCAN with the channel's inner planes held. The barriers use this stack's line-up, HSE06 edges for the channel, and dielectric-dependent PBE0 edges for the vibrating glass. The channel is two mirrored halves, whose backs are capped with hydrogen and face each other across a gap.", "check_against_measurements": {"summary": "Barriers for holes were compared with 18 photoemission values from three groups, mostly of simple oxides on GaN. A change of insulator within one group's values was 0.63 eV off, against 1.03 eV for predicting no change, but among the metal oxides alone it was hardly better than predicting no change. Barriers for electrons failed the same check (1.6 eV off, no better than no change), and oxynitrides, the interface's own dipole and the other properties are unchecked.", "properties": {"barrier for holes": {"bar": "missed, with an error in a change of 0.63 eV, where 0.5 was allowed and predicting no change gives 1.03", "least_change_taken_as_resolved": "0.65 eV"}}, "failed": {"barrier for electrons": "an error in a change of 1.63 eV, against a bar of 0.50 and 1.60 for predicting no change"}}, "known_limit": "Against 12 measured cases on GaN and SiC, ten of this method's conduction edges were within about 0.8 eV, as often high as low. MgO's was about 3 eV too low, and that of an oxide of Al and Ti 1.5 eV too high. So a change in the barrier for electrons between insulators was no better than predicting none.", "caveats": ["By our own rule, a cell is partly crystallised if its cations' strongest Bragg peak is over half a perfect crystal's. Glassy ones have 0.15 to 0.4 of it, and some lie between.", "The hybrid's gaps of these glasses can miss those of real films by about 2 eV either way. Silica's is 9.9 eV against a measured 8.9 (Afanas'ev and Stesmans, 2000), and MgO's barriers on GaN are 2.3 eV for holes and 0.1 for electrons, against a measured 1.2 and 2.8 (Supardan and colleagues, 2019)."], "against_photoemission": "This very pair wasn't compared. In the check's Ga₂O₃ on GaN, the insulator's conduction edge over the channel's valence edge is 0.38 eV below one group's measured value, and the barrier for holes is within 0.1 eV of one group's measured value. In the check's ZrO₂ on GaN, the insulator's conduction edge over the channel's valence edge is 0.32 eV below one group's measured value, and the barrier for holes is 0.75 eV above one group's measured value. Nitrogen moves the valence edge, and this design may miss by another amount.", "quench_ps": 13.8, "partly_crystallised": false, "strongest_bragg_peak_of_the_cations": 0.323, "barriers_ev": {"electrons": 1.75, "holes": 0.237}, "r2scan_gap_at_one_k_point_ev": 2.015, "largest_force_left_ev_angstrom": 0.071, "structure_from_learned_potential": {"lattice_angstrom": [[9.567, 5.524, 0.0], [-9.567, 5.524, 0.0], [0.0, 0.0, 46.527]], "sites_fractional": [["Ga", 0.9959, 0.497, 0.6021], ["Ga", 0.1673, 0.8342, 0.6026], ["Ga", 0.9933, 0.9943, 0.603], ["Ga", 0.1652, 0.3333, 0.596], ["Ga", 0.3308, 0.6715, 0.6061], ["Ga", 0.3315, 0.1641, 0.6033], ["Ga", 0.5016, 0.5035, 0.6048], ["Ga", 0.6637, 0.8329, 0.6036], ["Ga", 0.5048, 0.0059, 0.6014], ["Ga", 0.6622, 0.3299, 0.6031], ["Ga", 0.8346, 0.6625, 0.6035], ["Ga", 0.833, 0.1624, 0.6012], ["N", 0.1642, 0.6654, 0.5898], ["N", 0.3323, 0.9996, 0.5886], ["N", 0.1615, 0.1632, 0.5896], ["N", 0.3338, 0.5033, 0.591], ["N", 0.4989, 0.8332, 0.5894], ["N", 0.495, 0.334, 0.5901], ["N", 0.6683, 0.6671, 0.5901], ["N", 0.8305, 0.9946, 0.5888], ["N", 0.6695, 0.169, 0.5877], ["N", 0.8301, 0.4964, 0.5884], ["N", 0.9998, 0.8318, 0.5896], ["N", 0.0001, 0.334, 0.5877], ["Ga", 0.1669, 0.6666, 0.5476], ["Ga", 0.3332, 0.9996, 0.547], ["Ga", 0.1661, 0.1645, 0.5466], ["Ga", 0.3358, 0.5029, 0.5473], ["Ga", 0.5001, 0.8334, 0.5476], ["Ga", 0.4998, 0.3338, 0.5478], ["Ga", 0.6675, 0.6671, 0.5478], ["Ga", 0.8325, 0.9986, 0.547], ["Ga", 0.6667, 0.1673, 0.5466], ["Ga", 0.8325, 0.4995, 0.547], ["Ga", 0.9998, 0.8324, 0.5473], ["Ga", 0.9985, 0.3337, 0.5459], ["N", 0.0, 0.5, 0.5335], ["N", 0.1667, 0.8333, 0.5335], ["N", 0.0, 0.0, 0.5335], ["N", 0.1667, 0.3333, 0.5335], ["N", 0.3333, 0.6667, 0.5335], ["N", 0.3333, 0.1667, 0.5335], ["N", 0.5, 0.5, 0.5335], ["N", 0.6667, 0.8333, 0.5335], ["N", 0.5, 0.0, 0.5335], ["N", 0.6667, 0.3333, 0.5335], ["N", 0.8333, 0.6667, 0.5335], ["N", 0.8333, 0.1667, 0.5335], ["Ga", 0.0, 0.5, 0.4914], ["Ga", 0.1667, 0.8333, 0.4914], ["Ga", 0.0, 0.0, 0.4914], ["Ga", 0.1667, 0.3333, 0.4914], ["Ga", 0.3333, 0.6667, 0.4914], ["Ga", 0.3333, 0.1667, 0.4914], ["Ga", 0.5, 0.5, 0.4914], ["Ga", 0.6667, 0.8333, 0.4914], ["Ga", 0.5, 0.0, 0.4914], ["Ga", 0.6667, 0.3333, 0.4914], ["Ga", 0.8333, 0.6667, 0.4914], ["Ga", 0.8333, 0.1667, 0.4914], ["N", 0.1667, 0.6667, 0.4776], ["N", 0.3333, 1.0, 0.4776], ["N", 0.1667, 0.1667, 0.4776], ["N", 0.3333, 0.5, 0.4776], ["N", 0.5, 0.8333, 0.4776], ["N", 0.5, 0.3333, 0.4776], ["N", 0.6667, 0.6667, 0.4776], ["N", 0.8333, 1.0, 0.4776], ["N", 0.6667, 0.1667, 0.4776], ["N", 0.8333, 0.5, 0.4776], ["N", 0.0, 0.8333, 0.4776], ["N", 1.0, 0.3333, 0.4776], ["Ga", 0.1667, 0.6667, 0.4356], ["Ga", 0.3333, 1.0, 0.4356], ["Ga", 0.1667, 0.1667, 0.4356], ["Ga", 0.3333, 0.5, 0.4356], ["Ga", 0.5, 0.8333, 0.4356], ["Ga", 0.5, 0.3333, 0.4356], ["Ga", 0.6667, 0.6667, 0.4356], ["Ga", 0.8333, 1.0, 0.4356], ["Ga", 0.6667, 0.1667, 0.4356], ["Ga", 0.8333, 0.5, 0.4356], ["Ga", 0.0, 0.8333, 0.4356], ["Ga", 1.0, 0.3333, 0.4356], ["N", 0.0, 0.5, 0.4218], ["N", 0.1667, 0.8333, 0.4218], ["N", 0.0, 0.0, 0.4218], ["N", 0.1667, 0.3333, 0.4218], ["N", 0.3333, 0.6667, 0.4218], ["N", 0.3333, 0.1667, 0.4218], ["N", 0.5, 0.5, 0.4218], ["N", 0.6667, 0.8333, 0.4218], ["N", 0.5, 0.0, 0.4218], ["N", 0.6667, 0.3333, 0.4218], ["N", 0.8333, 0.6667, 0.4218], ["N", 0.8333, 0.1667, 0.4218], ["Ga", 0.0, 0.5, 0.3798], ["Ga", 0.1667, 0.8333, 0.3798], ["Ga", 0.0, 0.0, 0.3798], ["Ga", 0.1667, 0.3333, 0.3798], ["Ga", 0.3333, 0.6667, 0.3798], ["Ga", 0.3333, 0.1667, 0.3798], ["Ga", 0.5, 0.5, 0.3798], ["Ga", 0.6667, 0.8333, 0.3798], ["Ga", 0.5, 0.0, 0.3798], ["Ga", 0.6667, 0.3333, 0.3798], ["Ga", 0.8333, 0.6667, 0.3798], ["Ga", 0.8333, 0.1667, 0.3798], ["N", 0.1667, 0.6667, 0.366], ["N", 0.3333, 1.0, 0.366], ["N", 0.1667, 0.1667, 0.366], ["N", 0.3333, 0.5, 0.366], ["N", 0.5, 0.8333, 0.366], ["N", 0.5, 0.3333, 0.366], ["N", 0.6667, 0.6667, 0.366], ["N", 0.8333, 1.0, 0.366], ["N", 0.6667, 0.1667, 0.366], ["N", 0.8333, 0.5, 0.366], ["N", 0.0, 0.8333, 0.366], ["N", 1.0, 0.3333, 0.366], ["H", 0.3333, 1.0, 0.3441], ["H", 0.1667, 0.1667, 0.3441], ["H", 0.3333, 0.5, 0.3441], ["H", 0.5, 0.8333, 0.3441], ["H", 0.6667, 0.6667, 0.3441], ["H", 0.6667, 0.1667, 0.3441], ["H", 0.8333, 0.5, 0.3441], ["H", 0.0, 0.8333, 0.3441], ["H", 1.0, 0.3333, 0.3441], ["Ga", 0.0088, 0.5053, 0.999], ["Ga", 0.1683, 0.836, 0.9995], ["Ga", 0.0034, 0.9982, 0.9998], ["Ga", 0.1702, 0.3362, 0.0017], ["Ga", 0.3398, 0.6698, 0.9999], ["Ga", 0.3351, 0.1683, 0.0016], ["Ga", 0.5089, 0.5041, 0.001], ["Ga", 0.6736, 0.8397, 0.0011], ["Ga", 0.5009, 0.0001, 0.9987], ["Ga", 0.6694, 0.3279, 0.9974], ["Ga", 0.8364, 0.6664, 0.0011], ["Ga", 0.84, 0.1722, 0.9997], ["N", 0.1731, 0.6712, 0.0135], ["N", 0.3341, 0.0009, 0.0137], ["N", 0.1673, 0.1666, 0.014], ["N", 0.3394, 0.5028, 0.0141], ["N", 0.5048, 0.837, 0.0139], ["N", 0.5065, 0.3344, 0.0137], ["N", 0.6725, 0.6716, 0.0145], ["N", 0.8405, 0.0062, 0.0136], ["N", 0.6704, 0.1657, 0.0131], ["N", 0.836, 0.4965, 0.0125], ["N", 0.002, 0.8327, 0.0143], ["N", 0.004, 0.3374, 0.014], ["Ga", 0.1675, 0.6673, 0.0554], ["Ga", 0.3334, 0.9995, 0.0556], ["Ga", 0.1665, 0.1662, 0.056], ["Ga", 0.3344, 0.5009, 0.0559], ["Ga", 0.5005, 0.8341, 0.0556], ["Ga", 0.5016, 0.3336, 0.0557], ["Ga", 0.6675, 0.6674, 0.0562], ["Ga", 0.8345, 0.0012, 0.0557], ["Ga", 0.667, 0.1667, 0.0552], ["Ga", 0.8335, 0.4986, 0.055], ["Ga", 0.0006, 0.8333, 0.0559], ["Ga", 0.0002, 0.334, 0.0558], ["N", 0.0, 0.5, 0.0696], ["N", 0.1667, 0.8333, 0.0696], ["N", 0.0, 0.0, 0.0696], ["N", 0.1667, 0.3333, 0.0696], ["N", 0.3333, 0.6667, 0.0696], ["N", 0.3333, 0.1667, 0.0696], ["N", 0.5, 0.5, 0.0696], ["N", 0.6667, 0.8333, 0.0696], ["N", 0.5, 0.0, 0.0696], ["N", 0.6667, 0.3333, 0.0696], ["N", 0.8333, 0.6667, 0.0696], ["N", 0.8333, 0.1667, 0.0696], ["Ga", 0.0, 0.5, 0.1116], ["Ga", 0.1667, 0.8333, 0.1116], ["Ga", 0.0, 0.0, 0.1116], ["Ga", 0.1667, 0.3333, 0.1116], ["Ga", 0.3333, 0.6667, 0.1116], ["Ga", 0.3333, 0.1667, 0.1116], ["Ga", 0.5, 0.5, 0.1116], ["Ga", 0.6667, 0.8333, 0.1116], ["Ga", 0.5, 0.0, 0.1116], ["Ga", 0.6667, 0.3333, 0.1116], ["Ga", 0.8333, 0.6667, 0.1116], ["Ga", 0.8333, 0.1667, 0.1116], ["N", 0.1667, 0.6667, 0.1254], ["N", 0.3333, 1.0, 0.1254], ["N", 0.1667, 0.1667, 0.1254], ["N", 0.3333, 0.5, 0.1254], ["N", 0.5, 0.8333, 0.1254], ["N", 0.5, 0.3333, 0.1254], ["N", 0.6667, 0.6667, 0.1254], ["N", 0.8333, 1.0, 0.1254], ["N", 0.6667, 0.1667, 0.1254], ["N", 0.8333, 0.5, 0.1254], ["N", 0.0, 0.8333, 0.1254], ["N", 1.0, 0.3333, 0.1254], ["Ga", 0.1667, 0.6667, 0.1675], ["Ga", 0.3333, 1.0, 0.1675], ["Ga", 0.1667, 0.1667, 0.1675], ["Ga", 0.3333, 0.5, 0.1675], ["Ga", 0.5, 0.8333, 0.1675], ["Ga", 0.5, 0.3333, 0.1675], ["Ga", 0.6667, 0.6667, 0.1675], ["Ga", 0.8333, 1.0, 0.1675], ["Ga", 0.6667, 0.1667, 0.1675], ["Ga", 0.8333, 0.5, 0.1675], ["Ga", 0.0, 0.8333, 0.1675], ["Ga", 1.0, 0.3333, 0.1675], ["N", 0.0, 0.5, 0.1812], ["N", 0.1667, 0.8333, 0.1812], ["N", 0.0, 0.0, 0.1812], ["N", 0.1667, 0.3333, 0.1812], ["N", 0.3333, 0.6667, 0.1812], ["N", 0.3333, 0.1667, 0.1812], ["N", 0.5, 0.5, 0.1812], ["N", 0.6667, 0.8333, 0.1812], ["N", 0.5, 0.0, 0.1812], ["N", 0.6667, 0.3333, 0.1812], ["N", 0.8333, 0.6667, 0.1812], ["N", 0.8333, 0.1667, 0.1812], ["Ga", 0.0, 0.5, 0.2233], ["Ga", 0.1667, 0.8333, 0.2233], ["Ga", 0.0, 0.0, 0.2233], ["Ga", 0.1667, 0.3333, 0.2233], ["Ga", 0.3333, 0.6667, 0.2233], ["Ga", 0.3333, 0.1667, 0.2233], ["Ga", 0.5, 0.5, 0.2233], ["Ga", 0.6667, 0.8333, 0.2233], ["Ga", 0.5, 0.0, 0.2233], ["Ga", 0.6667, 0.3333, 0.2233], ["Ga", 0.8333, 0.6667, 0.2233], ["Ga", 0.8333, 0.1667, 0.2233], ["N", 0.1667, 0.6667, 0.237], ["N", 0.3333, 1.0, 0.237], ["N", 0.1667, 0.1667, 0.237], ["N", 0.3333, 0.5, 0.237], ["N", 0.5, 0.8333, 0.237], ["N", 0.5, 0.3333, 0.237], ["N", 0.6667, 0.6667, 0.237], ["N", 0.8333, 1.0, 0.237], ["N", 0.6667, 0.1667, 0.237], ["N", 0.8333, 0.5, 0.237], ["N", 0.0, 0.8333, 0.237], ["N", 1.0, 0.3333, 0.237], ["H", 0.3333, 1.0, 0.259], ["H", 0.1667, 0.1667, 0.259], ["H", 0.3333, 0.5, 0.259], ["H", 0.5, 0.8333, 0.259], ["H", 0.6667, 0.6667, 0.259], ["H", 0.6667, 0.1667, 0.259], ["H", 0.8333, 0.5, 0.259], ["H", 0.0, 0.8333, 0.259], ["H", 1.0, 0.3333, 0.259], ["O", 0.3766, 0.6957, 0.862], ["Zr", 0.254, 0.9604, 0.7315], ["O", 0.4601, 0.1495, 0.905], ["O", 0.8634, 0.716, 0.8651], ["Zr", 0.0122, 0.6372, 0.6704], ["Ga", 0.4666, 0.148, 0.9439], ["Zr", 0.5474, 0.887, 0.8891], ["O", 0.7024, 0.0495, 0.9146], ["Zr", 0.3812, 0.5355, 0.8812], ["O", 0.7308, 0.702, 0.6887], ["N", 0.3395, 0.6937, 0.6464], ["Zr", 0.9961, 0.1457, 0.7301], ["O", 0.019, 0.5968, 0.7916], ["Zr", 0.416, 0.1128, 0.7926], ["O", 0.0565, 0.9191, 0.744], ["O", 0.3361, 0.1856, 0.9611], ["Zr", 0.3848, 0.3102, 0.7214], ["Ga", 0.8174, 0.2985, 0.6529], ["Ga", 0.0474, 0.9641, 0.7819], ["Zr", 0.0188, 0.8915, 0.8475], ["O", 0.8348, 0.5101, 0.6915], ["N", 0.5194, 0.511, 0.9595], ["O", 0.8807, 0.3658, 0.9101], ["N", 0.6533, 0.3113, 0.9547], ["N", 0.3975, 0.9815, 0.692], ["O", 0.5481, 0.7038, 0.7964], ["O", 0.9795, 0.4753, 0.642], ["O", 0.3641, 0.6861, 0.96], ["Zr", 0.6679, 0.4938, 0.6678], ["Ga", 0.4572, 0.8673, 0.7162], ["O", 0.2046, 0.2991, 0.7433], ["O", 0.2728, 0.7788, 0.7329], ["O", 0.7344, 0.2271, 0.6891], ["O", 0.1139, 0.3034, 0.8066], ["O", 0.9697, 0.0747, 0.7717], ["N", 0.5503, 0.6981, 0.9063], ["O", 0.6197, 0.2456, 0.7816], ["Ga", 0.6038, 0.6797, 0.7241], ["O", 0.4988, 0.9788, 0.8568], ["O", 0.2078, 0.8812, 0.8508], ["N", 0.4697, 0.7072, 0.7035], ["O", 0.3374, 0.4256, 0.6948], ["O", 0.2061, 0.5322, 0.9112], ["O", 0.3766, 0.4036, 0.7984], ["Ga", 0.3598, 0.8668, 0.658], ["O", 0.3547, 0.8421, 0.9066], ["Zr", 0.2126, 0.7122, 0.9324], ["Ga", 0.2299, 0.7219, 0.8484], ["Ga", 0.7033, 0.6837, 0.887], ["O", 0.0599, 0.5874, 0.8599], ["O", 0.8304, 0.65, 0.9613], ["O", 0.7229, 0.5386, 0.906], ["O", 0.9756, 0.9624, 0.6434], ["O", 0.2537, 0.913, 0.7747], ["Zr", 0.8847, 0.3699, 0.717], ["O", 0.5113, 0.5045, 0.7444], ["O", 0.9837, 0.9658, 0.9604], ["O", 0.2226, 0.3534, 0.8625], ["Zr", 0.8498, 0.9952, 0.9338], ["Zr", 0.0537, 0.3747, 0.9324], ["O", 0.762, 0.7606, 0.7449], ["O", 0.1924, 0.0874, 0.8709], ["O", 0.0855, 0.5581, 0.7001], ["O", 0.6686, 0.499, 0.8027], ["Ga", 0.9309, 0.1431, 0.8075], ["O", 0.7383, 0.0001, 0.8043], ["O", 0.8419, 0.4345, 0.7514], ["Ga", 0.7427, 0.2219, 0.9332], ["Zr", 0.8226, 0.431, 0.7952], ["Ga", 0.9029, 0.8164, 0.7193], ["Zr", 0.236, 0.2363, 0.829], ["O", 0.581, 0.9763, 0.7423], ["O", 0.6796, 0.8464, 0.9611], ["O", 0.1829, 0.3403, 0.9619], ["O", 0.8565, 0.1701, 0.6395], ["O", 0.8465, 0.6412, 0.6429], ["O", 0.9146, 0.9796, 0.699], ["Zr", 0.2351, 0.5061, 0.7141], ["Zr", 0.3828, 0.0684, 0.8675], ["O", 0.2349, 0.5439, 0.7579], ["O", 0.3864, 0.1531, 0.7482], ["O", 0.2162, 0.0983, 0.7982], ["O", 0.1713, 0.8339, 0.6442], ["O", 0.1468, 0.8246, 0.9597], ["Zr", 0.5501, 0.8467, 0.8216], ["Ga", 0.3465, 0.3517, 0.9484], ["O", 0.864, 0.1902, 0.9589], ["O", 0.6578, 0.8544, 0.8581], ["O", 0.329, 0.3528, 0.91], ["O", 0.2219, 0.1136, 0.7037], ["Ga", 0.5459, 0.1631, 0.6737], ["O", 0.0168, 0.1766, 0.9133], ["Zr", 0.8909, 0.5348, 0.8813], ["O", 0.0433, 0.815, 0.694], ["Ga", 0.5247, 0.6827, 0.946], ["O", 0.5289, 0.3185, 0.6925], ["O", 0.8578, 0.2693, 0.7997], ["O", 0.488, 0.0111, 0.9601], ["Ga", 0.5935, 0.4138, 0.8392], ["O", 0.5014, 0.9905, 0.7986], ["O", 0.5023, 0.0247, 0.6404], ["Ga", 0.9737, 0.7918, 0.9392], ["Zr", 0.207, 0.7081, 0.777], ["O", 0.8656, 0.8475, 0.9129], ["O", 0.0526, 0.5141, 0.9601], ["O", 0.7649, 0.4261, 0.847], ["Ga", 0.6773, 0.4927, 0.9434], ["O", 0.6588, 0.8302, 0.6446], ["O", 0.011, 0.0742, 0.8352], ["O", 0.9746, 0.8306, 0.8087], ["O", 0.5472, 0.5305, 0.861], ["Ga", 0.812, 0.8756, 0.6668], ["Ga", 0.2315, 0.3978, 0.7778], ["Ga", 0.5524, 0.5494, 0.7851], ["O", 0.0453, 0.3213, 0.7064], ["Ga", 0.1699, 0.2161, 0.8915], ["O", 0.85, 0.19, 0.7412], ["Ga", 0.4858, 0.6751, 0.6628], ["Zr", 0.1513, 0.0036, 0.6675], ["N", 0.4366, 0.2233, 0.8352], ["Zr", 0.6856, 0.1034, 0.7743], ["O", 0.3109, 0.7316, 0.8125], ["O", 0.5235, 0.537, 0.645], ["O", 0.2915, 0.135, 0.6415], ["O", 0.0306, 0.6958, 0.9131], ["N", 0.6617, 0.3248, 0.6435]]}, "structure_after_r2scan": {"lattice_angstrom": [[9.567, 5.524, 0.0], [-9.567, 5.524, 0.0], [0.0, 0.0, 46.527]], "sites_fractional": [["Ga", 0.9942, 0.4972, 0.6025], ["Ga", 0.1655, 0.834, 0.6029], ["Ga", 0.9916, 0.9944, 0.6035], ["Ga", 0.164, 0.3334, 0.5966], ["Ga", 0.3295, 0.6719, 0.6066], ["Ga", 0.3304, 0.1642, 0.6033], ["Ga", 0.4994, 0.5039, 0.605], ["Ga", 0.6628, 0.8337, 0.6038], ["Ga", 0.5034, 0.006, 0.6019], ["Ga", 0.6603, 0.3309, 0.6034], ["Ga", 0.8318, 0.6622, 0.6034], ["Ga", 0.8317, 0.1633, 0.6018], ["N", 0.1627, 0.6655, 0.59], ["N", 0.3309, 0.9993, 0.5887], ["N", 0.16, 0.1631, 0.5897], ["N", 0.3321, 0.5038, 0.591], ["N", 0.4979, 0.8338, 0.5895], ["N", 0.4932, 0.3348, 0.59], ["N", 0.6662, 0.6676, 0.5901], ["N", 0.8297, 0.9958, 0.589], ["N", 0.668, 0.1694, 0.5879], ["N", 0.8288, 0.4968, 0.5884], ["N", 0.9982, 0.832, 0.5897], ["N", 0.9989, 0.3342, 0.588], ["Ga", 0.1666, 0.6667, 0.5478], ["Ga", 0.3331, 0.9996, 0.5472], ["Ga", 0.1658, 0.1645, 0.5469], ["Ga", 0.3355, 0.5029, 0.5475], ["Ga", 0.5, 0.8336, 0.5478], ["Ga", 0.4996, 0.334, 0.5479], ["Ga", 0.6672, 0.6672, 0.5479], ["Ga", 0.8324, 0.9989, 0.5472], ["Ga", 0.6666, 0.1673, 0.5469], ["Ga", 0.8324, 0.4995, 0.5472], ["Ga", 0.9997, 0.8325, 0.5476], ["Ga", 0.9984, 0.3337, 0.5462], ["N", 0.0, 0.5, 0.5335], ["N", 0.1667, 0.8333, 0.5335], ["N", 0.0, 0.0, 0.5335], ["N", 0.1667, 0.3333, 0.5335], ["N", 0.3333, 0.6667, 0.5335], ["N", 0.3333, 0.1667, 0.5335], ["N", 0.5, 0.5, 0.5335], ["N", 0.6667, 0.8333, 0.5335], ["N", 0.5, 0.0, 0.5335], ["N", 0.6667, 0.3333, 0.5335], ["N", 0.8333, 0.6667, 0.5335], ["N", 0.8333, 0.1667, 0.5335], ["Ga", 0.0, 0.5, 0.4914], ["Ga", 0.1667, 0.8333, 0.4914], ["Ga", 0.0, 0.0, 0.4914], ["Ga", 0.1667, 0.3333, 0.4914], ["Ga", 0.3333, 0.6667, 0.4914], ["Ga", 0.3333, 0.1667, 0.4914], ["Ga", 0.5, 0.5, 0.4914], ["Ga", 0.6667, 0.8333, 0.4914], ["Ga", 0.5, 0.0, 0.4914], ["Ga", 0.6667, 0.3333, 0.4914], ["Ga", 0.8333, 0.6667, 0.4914], ["Ga", 0.8333, 0.1667, 0.4914], ["N", 0.1667, 0.6667, 0.4776], ["N", 0.3333, 1.0, 0.4776], ["N", 0.1667, 0.1667, 0.4776], ["N", 0.3333, 0.5, 0.4776], ["N", 0.5, 0.8333, 0.4776], ["N", 0.5, 0.3333, 0.4776], ["N", 0.6667, 0.6667, 0.4776], ["N", 0.8333, 1.0, 0.4776], ["N", 0.6667, 0.1667, 0.4776], ["N", 0.8333, 0.5, 0.4776], ["N", 0.0, 0.8333, 0.4776], ["N", 1.0, 0.3333, 0.4776], ["Ga", 0.1667, 0.6667, 0.4356], ["Ga", 0.3333, 1.0, 0.4356], ["Ga", 0.1667, 0.1667, 0.4356], ["Ga", 0.3333, 0.5, 0.4356], ["Ga", 0.5, 0.8333, 0.4356], ["Ga", 0.5, 0.3333, 0.4356], ["Ga", 0.6667, 0.6667, 0.4356], ["Ga", 0.8333, 1.0, 0.4356], ["Ga", 0.6667, 0.1667, 0.4356], ["Ga", 0.8333, 0.5, 0.4356], ["Ga", 0.0, 0.8333, 0.4356], ["Ga", 1.0, 0.3333, 0.4356], ["N", 0.0, 0.5, 0.4218], ["N", 0.1667, 0.8333, 0.4218], ["N", 0.0, 0.0, 0.4218], ["N", 0.1667, 0.3333, 0.4218], ["N", 0.3333, 0.6667, 0.4218], ["N", 0.3333, 0.1667, 0.4218], ["N", 0.5, 0.5, 0.4218], ["N", 0.6667, 0.8333, 0.4218], ["N", 0.5, 0.0, 0.4218], ["N", 0.6667, 0.3333, 0.4218], ["N", 0.8333, 0.6667, 0.4218], ["N", 0.8333, 0.1667, 0.4218], ["Ga", 0.0, 0.5, 0.3798], ["Ga", 0.1667, 0.8333, 0.3798], ["Ga", 0.0, 0.0, 0.3798], ["Ga", 0.1667, 0.3333, 0.3798], ["Ga", 0.3333, 0.6667, 0.3798], ["Ga", 0.3333, 0.1667, 0.3798], ["Ga", 0.5, 0.5, 0.3798], ["Ga", 0.6667, 0.8333, 0.3798], ["Ga", 0.5, 0.0, 0.3798], ["Ga", 0.6667, 0.3333, 0.3798], ["Ga", 0.8333, 0.6667, 0.3798], ["Ga", 0.8333, 0.1667, 0.3798], ["N", 0.1667, 0.6667, 0.366], ["N", 0.3333, 1.0, 0.366], ["N", 0.1667, 0.1667, 0.366], ["N", 0.3333, 0.5, 0.366], ["N", 0.5, 0.8333, 0.366], ["N", 0.5, 0.3333, 0.366], ["N", 0.6667, 0.6667, 0.366], ["N", 0.8333, 1.0, 0.366], ["N", 0.6667, 0.1667, 0.366], ["N", 0.8333, 0.5, 0.366], ["N", 0.0, 0.8333, 0.366], ["N", 1.0, 0.3333, 0.366], ["H", 0.3333, 1.0, 0.3441], ["H", 0.1667, 0.1667, 0.3441], ["H", 0.3333, 0.5, 0.3441], ["H", 0.5, 0.8333, 0.3441], ["H", 0.6667, 0.6667, 0.3441], ["H", 0.6667, 0.1667, 0.3441], ["H", 0.8333, 0.5, 0.3441], ["H", 0.0, 0.8333, 0.3441], ["H", 1.0, 0.3333, 0.3441], ["Ga", 0.0067, 0.5035, 0.999], ["Ga", 0.1661, 0.8343, 0.9995], ["Ga", 0.0016, 0.9969, 0.9998], ["Ga", 0.1682, 0.335, 0.0018], ["Ga", 0.3377, 0.6686, 1.0], ["Ga", 0.3333, 0.1668, 0.0016], ["Ga", 0.5067, 0.5023, 0.001], ["Ga", 0.6717, 0.8381, 0.0011], ["Ga", 0.4994, 0.9989, 0.9989], ["Ga", 0.6671, 0.3264, 0.9973], ["Ga", 0.8345, 0.665, 0.001], ["Ga", 0.8382, 0.1707, 0.9998], ["N", 0.1713, 0.6699, 0.0135], ["N", 0.3324, 0.9997, 0.0137], ["N", 0.1659, 0.1654, 0.014], ["N", 0.3377, 0.5017, 0.0141], ["N", 0.5032, 0.8359, 0.0139], ["N", 0.5047, 0.333, 0.0138], ["N", 0.6707, 0.6701, 0.0145], ["N", 0.8386, 0.0047, 0.0136], ["N", 0.6691, 0.165, 0.0132], ["N", 0.8344, 0.4953, 0.0125], ["N", 0.0002, 0.8313, 0.0143], ["N", 0.0025, 0.336, 0.0141], ["Ga", 0.1673, 0.6672, 0.0554], ["Ga", 0.3331, 0.9994, 0.0556], ["Ga", 0.1662, 0.1661, 0.0559], ["Ga", 0.3342, 0.5008, 0.0559], ["Ga", 0.5003, 0.8341, 0.0556], ["Ga", 0.5014, 0.3334, 0.0556], ["Ga", 0.6673, 0.6673, 0.0561], ["Ga", 0.8342, 0.001, 0.0556], ["Ga", 0.6668, 0.1667, 0.0551], ["Ga", 0.8332, 0.4985, 0.055], ["Ga", 0.0002, 0.8331, 0.0559], ["Ga", 0.9999, 0.3338, 0.0558], ["N", 0.0, 0.5, 0.0696], ["N", 0.1667, 0.8333, 0.0696], ["N", 0.0, 0.0, 0.0696], ["N", 0.1667, 0.3333, 0.0696], ["N", 0.3333, 0.6667, 0.0696], ["N", 0.3333, 0.1667, 0.0696], ["N", 0.5, 0.5, 0.0696], ["N", 0.6667, 0.8333, 0.0696], ["N", 0.5, 0.0, 0.0696], ["N", 0.6667, 0.3333, 0.0696], ["N", 0.8333, 0.6667, 0.0696], ["N", 0.8333, 0.1667, 0.0696], ["Ga", 0.0, 0.5, 0.1116], ["Ga", 0.1667, 0.8333, 0.1116], ["Ga", 0.0, 0.0, 0.1116], ["Ga", 0.1667, 0.3333, 0.1116], ["Ga", 0.3333, 0.6667, 0.1116], ["Ga", 0.3333, 0.1667, 0.1116], ["Ga", 0.5, 0.5, 0.1116], ["Ga", 0.6667, 0.8333, 0.1116], ["Ga", 0.5, 0.0, 0.1116], ["Ga", 0.6667, 0.3333, 0.1116], ["Ga", 0.8333, 0.6667, 0.1116], ["Ga", 0.8333, 0.1667, 0.1116], ["N", 0.1667, 0.6667, 0.1254], ["N", 0.3333, 1.0, 0.1254], ["N", 0.1667, 0.1667, 0.1254], ["N", 0.3333, 0.5, 0.1254], ["N", 0.5, 0.8333, 0.1254], ["N", 0.5, 0.3333, 0.1254], ["N", 0.6667, 0.6667, 0.1254], ["N", 0.8333, 1.0, 0.1254], ["N", 0.6667, 0.1667, 0.1254], ["N", 0.8333, 0.5, 0.1254], ["N", 0.0, 0.8333, 0.1254], ["N", 1.0, 0.3333, 0.1254], ["Ga", 0.1667, 0.6667, 0.1675], ["Ga", 0.3333, 1.0, 0.1675], ["Ga", 0.1667, 0.1667, 0.1675], ["Ga", 0.3333, 0.5, 0.1675], ["Ga", 0.5, 0.8333, 0.1675], ["Ga", 0.5, 0.3333, 0.1675], ["Ga", 0.6667, 0.6667, 0.1675], ["Ga", 0.8333, 1.0, 0.1675], ["Ga", 0.6667, 0.1667, 0.1675], ["Ga", 0.8333, 0.5, 0.1675], ["Ga", 0.0, 0.8333, 0.1675], ["Ga", 1.0, 0.3333, 0.1675], ["N", 0.0, 0.5, 0.1812], ["N", 0.1667, 0.8333, 0.1812], ["N", 0.0, 0.0, 0.1812], ["N", 0.1667, 0.3333, 0.1812], ["N", 0.3333, 0.6667, 0.1812], ["N", 0.3333, 0.1667, 0.1812], ["N", 0.5, 0.5, 0.1812], ["N", 0.6667, 0.8333, 0.1812], ["N", 0.5, 0.0, 0.1812], ["N", 0.6667, 0.3333, 0.1812], ["N", 0.8333, 0.6667, 0.1812], ["N", 0.8333, 0.1667, 0.1812], ["Ga", 0.0, 0.5, 0.2233], ["Ga", 0.1667, 0.8333, 0.2233], ["Ga", 0.0, 0.0, 0.2233], ["Ga", 0.1667, 0.3333, 0.2233], ["Ga", 0.3333, 0.6667, 0.2233], ["Ga", 0.3333, 0.1667, 0.2233], ["Ga", 0.5, 0.5, 0.2233], ["Ga", 0.6667, 0.8333, 0.2233], ["Ga", 0.5, 0.0, 0.2233], ["Ga", 0.6667, 0.3333, 0.2233], ["Ga", 0.8333, 0.6667, 0.2233], ["Ga", 0.8333, 0.1667, 0.2233], ["N", 0.1667, 0.6667, 0.237], ["N", 0.3333, 1.0, 0.237], ["N", 0.1667, 0.1667, 0.237], ["N", 0.3333, 0.5, 0.237], ["N", 0.5, 0.8333, 0.237], ["N", 0.5, 0.3333, 0.237], ["N", 0.6667, 0.6667, 0.237], ["N", 0.8333, 1.0, 0.237], ["N", 0.6667, 0.1667, 0.237], ["N", 0.8333, 0.5, 0.237], ["N", 0.0, 0.8333, 0.237], ["N", 1.0, 0.3333, 0.237], ["H", 0.3333, 1.0, 0.259], ["H", 0.1667, 0.1667, 0.259], ["H", 0.3333, 0.5, 0.259], ["H", 0.5, 0.8333, 0.259], ["H", 0.6667, 0.6667, 0.259], ["H", 0.6667, 0.1667, 0.259], ["H", 0.8333, 0.5, 0.259], ["H", 0.0, 0.8333, 0.259], ["H", 1.0, 0.3333, 0.259], ["O", 0.3658, 0.6891, 0.8625], ["Zr", 0.2495, 0.959, 0.7312], ["O", 0.4554, 0.1452, 0.9049], ["O", 0.8572, 0.7128, 0.8652], ["Zr", 0.9972, 0.6391, 0.67], ["Ga", 0.4628, 0.1457, 0.9438], ["Zr", 0.5389, 0.8811, 0.8901], ["O", 0.6966, 0.043, 0.9151], ["Zr", 0.3733, 0.5298, 0.8811], ["O", 0.7222, 0.7013, 0.6884], ["N", 0.3384, 0.6942, 0.6469], ["Zr", 0.9896, 0.1472, 0.7321], ["O", 0.0174, 0.5937, 0.7927], ["Zr", 0.4102, 0.1098, 0.792], ["O", 0.054, 0.9269, 0.7443], ["O", 0.3328, 0.1832, 0.9612], ["Zr", 0.3722, 0.3109, 0.7221], ["Ga", 0.8115, 0.3, 0.6533], ["Ga", 0.0357, 0.9638, 0.7824], ["Zr", 0.0126, 0.8865, 0.8474], ["O", 0.823, 0.5108, 0.6918], ["N", 0.5148, 0.5072, 0.9596], ["O", 0.8744, 0.3599, 0.9105], ["N", 0.6492, 0.3087, 0.9548], ["N", 0.3919, 0.9806, 0.6922], ["O", 0.5421, 0.7014, 0.797], ["O", 0.9738, 0.4769, 0.6421], ["O", 0.3588, 0.6823, 0.9602], ["Zr", 0.6566, 0.4898, 0.6686], ["Ga", 0.4584, 0.8728, 0.7161], ["O", 0.1959, 0.2659, 0.7472], ["O", 0.2682, 0.7646, 0.7311], ["O", 0.7289, 0.2289, 0.6893], ["O", 0.1091, 0.3002, 0.8068], ["O", 0.9514, 0.0689, 0.773], ["N", 0.5417, 0.6914, 0.9066], ["O", 0.6155, 0.2441, 0.7819], ["Ga", 0.6, 0.6771, 0.7242], ["O", 0.4929, 0.9733, 0.8576], ["O", 0.2008, 0.8751, 0.851], ["N", 0.4732, 0.7146, 0.7034], ["O", 0.3238, 0.4323, 0.6984], ["O", 0.1991, 0.5266, 0.9114], ["O", 0.3713, 0.3987, 0.7988], ["Ga", 0.3556, 0.8665, 0.6583], ["O", 0.3478, 0.8379, 0.9074], ["Zr", 0.2048, 0.7055, 0.9326], ["Ga", 0.2199, 0.7146, 0.8484], ["Ga", 0.694, 0.679, 0.8863], ["O", 0.0504, 0.5806, 0.86], ["O", 0.8257, 0.6469, 0.9613], ["O", 0.7158, 0.5347, 0.9058], ["O", 0.9736, 0.9651, 0.6439], ["O", 0.2515, 0.9061, 0.7731], ["Zr", 0.8785, 0.3702, 0.7183], ["O", 0.5066, 0.5035, 0.7449], ["O", 0.9794, 0.9635, 0.9607], ["O", 0.216, 0.3467, 0.8626], ["Zr", 0.845, 0.9905, 0.9338], ["Zr", 0.0475, 0.3683, 0.9323], ["O", 0.7583, 0.758, 0.7451], ["O", 0.1858, 0.0803, 0.8714], ["O", 0.0723, 0.5599, 0.6985], ["O", 0.6631, 0.4969, 0.8033], ["Ga", 0.9241, 0.1433, 0.8094], ["O", 0.7312, 0.0009, 0.8069], ["O", 0.8398, 0.4406, 0.7521], ["Ga", 0.7365, 0.2162, 0.9336], ["Zr", 0.8177, 0.4313, 0.7961], ["Ga", 0.901, 0.8223, 0.7201], ["Zr", 0.2304, 0.2321, 0.8289], ["O", 0.5698, 0.9738, 0.7441], ["O", 0.6754, 0.8425, 0.9612], ["O", 0.1786, 0.3373, 0.9621], ["O", 0.8526, 0.1721, 0.6401], ["O", 0.8378, 0.6411, 0.6427], ["O", 0.9056, 0.9817, 0.7], ["Zr", 0.2367, 0.5413, 0.7138], ["Zr", 0.3756, 0.0623, 0.8676], ["O", 0.2316, 0.537, 0.7579], ["O", 0.3819, 0.1491, 0.7474], ["O", 0.2078, 0.089, 0.7987], ["O", 0.1671, 0.8323, 0.6443], ["O", 0.1408, 0.8188, 0.96], ["Zr", 0.5434, 0.8437, 0.8225], ["Ga", 0.3419, 0.3487, 0.9484], ["O", 0.8596, 0.1866, 0.9592], ["O", 0.647, 0.8439, 0.8591], ["O", 0.3227, 0.3479, 0.9101], ["O", 0.2179, 0.1118, 0.7029], ["Ga", 0.5392, 0.1643, 0.6742], ["O", 0.012, 0.1719, 0.9134], ["Zr", 0.8821, 0.5276, 0.8815], ["O", 0.0386, 0.8181, 0.6943], ["Ga", 0.5195, 0.6784, 0.9462], ["O", 0.5165, 0.3167, 0.6921], ["O", 0.8528, 0.2697, 0.8006], ["O", 0.4863, 0.0105, 0.9603], ["Ga", 0.5847, 0.4068, 0.8394], ["O", 0.4946, 0.99, 0.7997], ["O", 0.4987, 0.0239, 0.6407], ["Ga", 0.9686, 0.7882, 0.939], ["Zr", 0.2031, 0.7017, 0.7772], ["O", 0.8609, 0.8433, 0.9132], ["O", 0.0477, 0.5086, 0.9603], ["O", 0.7571, 0.4209, 0.8473], ["Ga", 0.6724, 0.4895, 0.9433], ["O", 0.6583, 0.8331, 0.6444], ["O", 0.0058, 0.0716, 0.8358], ["O", 0.9659, 0.8266, 0.8086], ["O", 0.5383, 0.524, 0.8611], ["Ga", 0.8091, 0.8791, 0.6675], ["Ga", 0.2257, 0.3881, 0.7773], ["Ga", 0.5464, 0.5471, 0.7858], ["O", 0.0515, 0.3378, 0.7133], ["Ga", 0.1642, 0.2102, 0.8916], ["O", 0.8375, 0.1881, 0.7414], ["Ga", 0.4873, 0.6795, 0.663], ["Zr", 0.1505, 0.0048, 0.6672], ["N", 0.4292, 0.2175, 0.8352], ["Zr", 0.681, 0.1021, 0.7757], ["O", 0.3052, 0.7291, 0.8128], ["O", 0.5162, 0.5358, 0.6451], ["O", 0.2918, 0.1374, 0.6415], ["O", 0.0237, 0.6897, 0.9135], ["N", 0.656, 0.3253, 0.6436]]}, "definitions": "The barrier for holes is the channel's valence edge less the insulator's, and that for electrons is the insulator's conduction edge less the channel's. By our own rule, the glass's valence edge passes over one filled level for every 20 anions, which in oxides usually puts it 0.2 to 0.7 eV under the highest, and with nitrogen can put it further. Its conduction edge passes over up to as many empty levels that are spread over fewer than ten atoms.", "run_times": ["r²SCAN and HSE06 on the channel's crystal (4 atoms): 11 s on 16 vCPUs (Intel Xeon).", "melt, quench and vibrations of the glass with PET-MAD, 6 runs (112 atoms): 2,279 to 2,436 s each on 4 vCPUs (AMD EPYC).", "r²SCAN relaxation of the glass in the DFT code, 6 runs (112 atoms): 218 to 1,374 s each on 16 vCPUs (AMD EPYC, Intel Xeon).", "levels of the glass in the DFT code, once with HSE06 and twice with dielectric-dependent PBE0, 6 runs (112 atoms): 276 to 1,089 s each on 16 vCPUs (AMD EPYC, Intel Xeon).", "melt and quench of the insulator on the channel with PET-MAD, 10 runs (294 atoms): 595 to 1,706 s each on 16 vCPUs (AMD EPYC, Intel Xeon).", "r²SCAN relaxation of the stack in the DFT code, 10 runs (384 atoms): 383 to 721 s each on 16 vCPUs (AMD EPYC, Intel Xeon)."]}